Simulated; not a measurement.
{"formula": "GdYb(PO4)2", "space_group": "I-4m2", "property": "effective masses", "method": {"name": "r²SCAN without spin–orbit coupling or phonons, as the bare bands' conductivity masses, averaged over each edge's carriers at 300 K", "program": "The DFT code and BoltzTraP2 26.3.1"}, "notes": ["A carrier's mass is the harmonic mean over directions.", "The distance to the next band is the least at one k-point, among the states within 0.1 eV of the edge.", "Spin–orbit coupling on its heavy atoms can change the masses markedly.", "The moments are held in their order, which a real crystal may have lost at 300 K. Another order, even of nearly the same energy, can halve or double a heavy mass.", "Values are capped at 50 mₑ. A heavier mass is only rough, and the interpolation's noise can make it far too light.", "The magnetic cell is 4 times as large as the crystal's primitive cell. That folds the bands, so the next band can be the same one, brought from another wavevector.", "The remaining notes are on the crystal's structure and ground state.", "r²SCAN binds trivalent Yb too weakly, by about 0.6 eV for each Yb atom beyond its usual error, and divalent YbCl₂ by 0.4, in our tests against measurement. It also puts Yb's filled 4f levels too high, which narrows the gap of a compound of divalent Yb or closes it.", "Beside the open 4f shell of trivalent Ce, Eu or Yb, the gap in r²SCAN usually opens at the 4f levels, and was 4 to 8 times too narrow in our tests on five oxides.", "r²SCAN can choose the wrong magnetic order, or give one to a crystal that really has none."], "caution": "Some of these results are doubtful; see the notes after them.", "values": {"electron_mass_mₑ": "over 50", "electron_masses_by_direction_mₑ": {"in the ab plane": "over 50", "along c": "over 50"}, "electron_density_of_states_mass_mₑ": 32, "effective_density_of_conduction_states_at_300_K_per_cm3": 4.6e+21, "distance_to_the_next_conduction_band_of_its_spin_eV": 0.0, "hole_mass_mₑ": 5.4, "hole_masses_by_direction_mₑ": {"in the ab plane": 4.4, "along c": 10}, "hole_density_of_states_mass_mₑ": 7.6, "effective_density_of_valence_states_at_300_K_per_cm3": 5.3e+20, "distance_to_the_next_valence_band_of_its_spin_eV": 0.0}, "structure": {"cell": {"a": 6.918, "c": 6.038}, "sites": [["Gd", "2a", 0, 0, 0], ["Yb", "2c", 0, 0.5, 0.25], ["P", "2b", 0, 0, 0.5], ["P", "2d", 0, 0.5, 0.75], ["O", "8i", 0.1761, 0, 0.6568], ["O", "8i", 0.3274, 0, 0.0892]], "relaxed_in": "r²SCAN", "starting_structure": "a calculated one from the Alexandria database"}, "ground_state": {"method": "r²SCAN", "program": "dft", "energy_above_hull_meV_per_atom": 4, "magnetic_order": "antiferromagnetic"}, "notes_on_the_results": {"notes": ["Electrons: 1000 mₑ in the ab plane and 780 along c, with a harmonic mean of 920. Their density-of-states mass, with all bands and valleys, is 32.1 mₑ. At the edge's own wavevector, the next band of its spin lies 0.01 eV higher. Among the states within 0.1 eV of the edge, that vertical distance falls to zero."], "on_the_method": {"known_error": "We have no test on magnets or on bands as narrow as its electrons' and holes', whose masses depend strongly on the functional, and whose real carriers often hop as small polarons."}}, "run_times": {"this_property": ["r²SCAN single point with band energies, 8 runs (48 atoms, 75 k-points, spin-polarised): from 3.6 min (bands at 39 k-points) to 7.8 min (bands at 200 k-points) on 16 vCPUs (Intel Xeon), summing to 49 min.", "BoltzTraP2, band interpolation and Boltzmann transport (48 atoms, 32 bands, 480 irreducible k-points): 10 s on 4 vCPUs (AMD EPYC).", "Together these used 13 vCPU-hours."]}}